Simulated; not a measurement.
{"film": "fluorosilicate glass (SiOF) with 7% F", "gas": "NH₃", "method": "Plane-wave PAW DFT in VASP 6.6.1, at Γ, in fixed periodic cells with one neutral molecule or atom of the gas. The learned potential PET-MAD-S 1.6, with D3, proposed the sites and paths, and chose the optimiser's steps. Any structure here was then relaxed on r²SCAN+rVV10's own forces, with a cutoff of 400 eV and VASP's standard PAW datasets for most non-metals. Those settings also gave the vibrations, and leave multiple bonds such as N₂'s about 1% too long. Energies are single points at those structures, with more accurate datasets and a cutoff of 600 eV, in r²SCAN+rVV10, rev-vdW-DF2, PBE0-D3(BJ) and r²SCAN. The last lacks long-range dispersion, and any of them may prefer another site or path than the first's. Spin is assumed to be absent. Energies have no zero-point or thermal term, unless they say so.", "cells": "The film is modelled by 5 periodic cells, with no surface, which were chosen from 12 for a low energy and a wide gap. Each was built from chosen groups, with no dangling bond, by Wooten, Winer and Weaire's bond switching on our own rough springs, at a chosen 2.1 g/cm³, so its chemistry is assumed, and a deposited film has more defects. The learned potential PET-MAD-S 1.6 then relaxed each, with or without a brief anneal, and kept whichever of 50 or more local disturbances lowered it, and r²SCAN+rVV10 relaxed it to zero stress. This case tried 5 of them, with their atoms relaxed again in VASP.", "check_against_measurements": "This case has no verdict of its own. r²SCAN+rVV10's medians, with zero-point energy, were compared with measurements by marks that were set beforehand. For He, Ne, H₂, O₂, Ar and N₂ in plain, melt-quenched amorphous SiO₂ they're 0.07 eV from silica glass's heats of solution on average, and five bind too strongly. That passes the mark of 0.1 eV, but is 64% of their mean size, so it shows little more than that they're small. SiO₂ of ordinary density that was built by bond switching does the same.", "known_errors": "These are in r²SCAN+rVV10, with percentages of the values' mean size. A case's cells scatter by 0.12 eV (33%) on average, as a standard deviation, so a median of five is itself rough. In cells of 22 films, nearly all of light elements, eight k-points, relaxing at the final settings, or single points in a second code (our DFT code) each moved the value by at most 0.006 eV (under 2%) on average, as did eight copies of the cell with one molecule, in the learned potential. A harder search from another seed found a site more than 0.05 eV lower in 1 of 30 cells, by 0.38 eV (57% of that one).", "film_alone": {"atoms_in_a_cell": {"Si": 36, "F": 8, "O": 68}, "density_g_per_cm3": 2.19, "median_gap_at_Γ_eV": {"r²SCAN+rVV10": 6.45, "rev-vdW-DF2": 5.65, "PBE0-D3(BJ)": 8.45, "r²SCAN": 6.57}}, "definitions": "A cell's energy of solution is that of moving one molecule or atom from the vacuum to the lowest site found in that cell, and is negative where it binds. The gas has to stay whole, with no new covalent bond, though it may bind to a metal's ion, and H₂O, NH₃, HF and H₂ to any cation. The potential relaxed it from dozens of starts in each cell, and r²SCAN+rVV10 from the lowest few of those. A real film also has rare sites that cells so small lack, which could hold the first of a gas more tightly. The gas's vibrations are harmonic, with the film held. One whose force constant is negative or under 0.05 eV/Å² is listed as soft, and is raised to that wherever it's used. The film's strain energy is that of its atoms as they stand, with the gas taken away, minus the relaxed film's. Two of the film's atoms count as bonded up to 0.33 Å beyond their covalent radii's sum, but not a metal to a metal, Si or Ge, nor two cations that only share an edge. A bond is listed as broken or made only if their distance also changes by more than 0.5 Å.", "cells_with_a_value": 5, "free_gas_in_r²SCAN+rVV10": {"bonds_Å": [1.017, 1.017, 1.018], "wavenumbers_per_cm": [1030, 1650, 1650, 3460, 3580, 3580]}, "median_energy_of_solution_eV": {"r²SCAN+rVV10": -0.61, "rev-vdW-DF2": -0.53, "PBE0-D3(BJ)": -0.57, "r²SCAN": -0.39}, "methods_with_dispersion_agree": {"on_the_sign": true, "spread_eV": 0.08, "as_a_percent_of_r²SCAN+rVV10's": 13}, "r²SCAN+rVV10's_median_with_the_gas's_zero-point_energy_eV": -0.44, "by_cell": {"cell 1": {"energy_above_the_free_gas_eV": {"r²SCAN+rVV10": -0.55, "rev-vdW-DF2": -0.49, "PBE0-D3(BJ)": -0.44, "r²SCAN": -0.29}, "r²SCAN+rVV10": {"zero-point_energy_above_the_free_gas's_eV": 0.17, "gas's_wavenumbers_per_cm": [200, 200, 240, 440, 780, 820, 1300, 1620, 1620, 3420, 3520, 3550], "gas's_bonds_Å": [1.019, 1.022, 1.022], "nearest_contacts_Å": "N···Si 1.97, H···F 2.05, N···F 2.37, H···O 2.38, H···O 2.40, N···O 2.47", "gas's_Bader_charge": 0.07, "from_its_centre_to_the_untouched_film's_nearest_atom_Å": 1.19, "film's_largest_move_Å": "F 1.30", "film's_strain_energy_eV": 1.55, "film's_bonds_changed": "none", "gas's_atoms_from_its_centre_Å": "N -0.06 -0.02 -0.01; H 0.10 0.93 -0.36; H 0.17 -0.04 0.98; H 0.58 -0.64 -0.51", "film's_atoms_within_4_Å_of_that_centre": "Si -1.94 -0.51 -0.30; F -1.53 -0.23 -1.86; O -1.63 -1.80 0.68; O -2.35 0.89 0.47; O 1.85 1.33 1.96; F 0.06 -0.15 3.03; O 1.03 -1.05 -2.83; O 2.80 0.49 -1.59; O 0.59 3.38 0.93; F 0.21 2.15 -2.83; Si 2.04 2.78 1.28; Si 1.37 0.71 3.37; O -3.47 -1.07 -0.76; O -0.73 -2.96 -2.34; Si 2.39 -0.19 -3.01; O 2.92 2.59 -0.05"}}, "cell 2": {"energy_above_the_free_gas_eV": {"r²SCAN+rVV10": -0.47, "rev-vdW-DF2": -0.45, "PBE0-D3(BJ)": -0.44, "r²SCAN": -0.24}, "r²SCAN+rVV10": {"zero-point_energy_above_the_free_gas's_eV": 0.16, "gas's_wavenumbers_per_cm": [200, 210, 240, 340, 720, 750, 1290, 1630, 1640, 3420, 3520, 3550], "gas's_bonds_Å": [1.019, 1.022, 1.023], "nearest_contacts_Å": "H···F 2.01, N···Si 2.06, H···O 2.42, N···O 2.45, N···O 2.49, N···O 2.54", "gas's_Bader_charge": 0.06, "from_its_centre_to_the_untouched_film's_nearest_atom_Å": 2.16, "film's_largest_move_Å": "O 0.34", "film's_strain_energy_eV": 1.18, "film's_bonds_changed": "none", "gas's_atoms_from_its_centre_Å": "N 0.00 -0.02 -0.06; H 0.09 -0.79 0.60; H 0.74 0.65 0.15; H -0.89 0.43 0.12", "film's_atoms_within_4_Å_of_that_centre": "Si 0.19 -0.76 -1.98; O 1.67 -1.19 -1.43; O -1.20 -1.57 -1.60; O 0.00 0.80 -2.47; F 0.27 -2.60 1.46; O -1.94 1.97 1.66; O -3.49 0.83 -0.15; O -3.18 -1.41 1.17; Si 3.08 -1.81 -1.04; O 3.62 -1.06 0.27; O 0.36 2.82 2.56; O 0.40 -1.46 -3.53; Si -3.10 2.24 0.54; O 2.73 2.32 1.51; Si -0.89 1.68 -3.46"}}, "cell 3": {"energy_above_the_free_gas_eV": {"r²SCAN+rVV10": -0.61, "rev-vdW-DF2": -0.53, "PBE0-D3(BJ)": -0.57, "r²SCAN": -0.39}, "r²SCAN+rVV10": {"zero-point_energy_above_the_free_gas's_eV": 0.17, "gas's_wavenumbers_per_cm": [200, 220, 270, 390, 780, 810, 1310, 1620, 1630, 3410, 3520, 3540], "gas's_bonds_Å": [1.021, 1.021, 1.023], "nearest_contacts_Å": "H···F 2.00, N···Si 2.01, H···O 2.23, N···O 2.44, N···O 2.48, N···O 2.55", "gas's_Bader_charge": 0.07, "from_its_centre_to_the_untouched_film's_nearest_atom_Å": 2.32, "film's_largest_move_Å": "F 0.54", "film's_strain_energy_eV": 1.34, "film's_bonds_changed": "none", "gas's_atoms_from_its_centre_Å": "N 0.01 0.04 0.05; H 0.90 -0.26 -0.35; H -0.49 -0.79 0.37; H -0.55 0.47 -0.69", "film's_atoms_within_4_Å_of_that_centre": "Si 0.33 1.34 1.55; O 1.12 2.19 0.36; O -1.27 1.15 1.87; O 1.33 0.22 2.22; F -2.50 0.38 -1.10; O 2.93 -0.82 0.38; Si 2.86 -0.09 1.83; O -0.54 1.42 -3.08; O -1.22 3.21 -1.25; F 0.51 2.53 2.67; O -0.45 -1.21 -3.52; Si -3.52 -0.76 -1.56"}}, "cell 4": {"energy_above_the_free_gas_eV": {"r²SCAN+rVV10": -0.63, "rev-vdW-DF2": -0.63, "PBE0-D3(BJ)": -0.61, "r²SCAN": -0.41}, "r²SCAN+rVV10": {"zero-point_energy_above_the_free_gas's_eV": 0.16, "gas's_wavenumbers_per_cm": [190, 250, 280, 340, 750, 780, 1300, 1620, 1640, 3400, 3500, 3520], "gas's_bonds_Å": [1.022, 1.023, 1.023], "nearest_contacts_Å": "N···Si 2.05, H···O 2.24, H···O 2.25, N···O 2.41, N···O 2.55, N···O 2.60", "gas's_Bader_charge": 0.06, "from_its_centre_to_the_untouched_film's_nearest_atom_Å": 2.38, "film's_largest_move_Å": "Si 0.39", "film's_strain_energy_eV": 1.16, "film's_bonds_changed": "none", "gas's_atoms_from_its_centre_Å": "N 0.01 0.04 0.05; H -0.93 0.05 -0.36; H 0.68 0.23 -0.70; H 0.17 -0.90 0.40", "film's_atoms_within_4_Å_of_that_centre": "Si 0.32 1.39 1.57; O 1.87 0.85 1.35; O -1.02 0.66 2.30; O -0.19 2.59 0.55; O -0.52 -2.18 2.12; O -3.14 0.25 -0.72; O -2.70 -1.90 0.65; Si -1.67 3.21 0.43; F 2.76 1.23 -2.09; Si -2.51 1.27 2.49; Si -3.69 -0.63 0.53; O -2.41 2.76 -0.95; O 0.70 2.33 2.94; Si -1.99 -2.80 1.78; F 0.61 -3.76 -0.96"}}, "cell 5": {"energy_above_the_free_gas_eV": {"r²SCAN+rVV10": -0.67, "rev-vdW-DF2": -0.6, "PBE0-D3(BJ)": -0.64, "r²SCAN": -0.44}, "r²SCAN+rVV10": {"zero-point_energy_above_the_free_gas's_eV": 0.17, "gas's_wavenumbers_per_cm": [210, 230, 260, 410, 770, 810, 1300, 1620, 1640, 3420, 3530, 3540], "gas's_bonds_Å": [1.02, 1.021, 1.022], "nearest_contacts_Å": "N···Si 1.99, H···F 2.09, H···O 2.24, N···O 2.46, N···O 2.46, N···O 2.47", "gas's_Bader_charge": 0.06, "from_its_centre_to_the_untouched_film's_nearest_atom_Å": 2.38, "film's_largest_move_Å": "Si 0.33", "film's_strain_energy_eV": 1.21, "film's_bonds_changed": "none", "gas's_atoms_from_its_centre_Å": "N 0.05 0.04 0.01; H -0.75 0.53 -0.40; H 0.35 -0.68 -0.64; H -0.27 -0.42 0.87", "film's_atoms_within_4_Å_of_that_centre": "Si 1.50 1.35 0.41; O 0.32 2.09 1.33; O 2.38 -0.01 0.82; O 1.46 1.68 -1.19; O -2.62 -1.12 -1.06; F -2.63 1.39 -0.64; O -0.22 -0.40 3.11; O -0.98 -2.64 1.99; Si -3.56 0.09 -0.57; O 2.75 2.45 0.85; O 0.43 -2.65 -2.75; Si -0.28 -2.02 3.30; Si 1.66 2.57 -2.47; O -1.77 -3.51 -0.36"}}}, "run_times": ["r²SCAN+rVV10 relaxation and vibrations of the free gas, in VASP (4 atoms): 650 s on 16 vCPUs (Intel Xeon).", "single points in r²SCAN+rVV10, then rev-vdW-DF2, then r²SCAN, then PBE0-D3(BJ), in VASP, 16 runs (4 to 116 atoms): 165 to 2,716 s each on 16 vCPUs (AMD EPYC, Intel Xeon).", "r²SCAN+rVV10 relaxation of the film alone, in VASP, 13 runs (112 atoms): 262 to 4,477 s each on 16 vCPUs (AMD EPYC).", "the search for sites and paths with the learned potential PET-MAD-S 1.6, 5 runs (116 atoms): 5,644 to 11,331 s each on 16 vCPUs (AMD EPYC, Intel Xeon).", "r²SCAN+rVV10 relaxation of the gas at a site, in VASP, 20 runs (116 atoms): 158 to 616 s each on 16 vCPUs (AMD EPYC, Intel Xeon).", "r²SCAN+rVV10 search for the saddle at a top, in VASP, 40 runs (116 atoms): 346 to 3,587 s each on 16 vCPUs (AMD EPYC, Intel Xeon).", "r²SCAN+rVV10 relaxations from both sides of the highest top, in VASP, 5 runs (116 atoms): 513 to 1,851 s each on 16 vCPUs (AMD EPYC, Intel Xeon).", "single points in r²SCAN+rVV10, in VASP, 10 runs (112 atoms): 205 to 547 s each on 16 vCPUs (AMD EPYC, Intel Xeon).", "r²SCAN+rVV10 vibrations of the gas in the held film, in VASP, 10 runs (116 atoms): 891 to 2,081 s each on 16 vCPUs (AMD EPYC, Intel Xeon)."]}